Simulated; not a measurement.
{"material": "amorphous SiO₂/largely crystalline HfO₂ with an oxide layer of 75% Pb and 25% Th", "family": "dipole layers between amorphous silica and largely crystalline hafnia", "design": {"dopant": "Pb", "codopant": "Th", "share": 25}, "added_cations_1e14_per_cm2": {"Pb": 5.44, "Th": 1.81}, "method": "Learned potentials made this structure. NEP89 quenched the two films, and PET-MAD relaxed them, and then, with every mass set to 25 u, melted the middle of the stack at 5000 K, held it at 3200 K for 4.5 ps, cooled it to 1400 K in 9 ps and then to 100 K, and relaxed it. r²SCAN at 500 eV (PAW, Γ point, dipole correction) then relaxed it for up to 12 steps, towards 0.12 eV/Å. Atoms tagged 0 stayed where the potentials put them, and those tagged 2 moved as one body. The undoped stacks' and crystalline oxides' values were calculated beforehand in the DFT code, with the same PAW files. A threshold shift is the vacuum step of a blank, which is the same stack with a layer of HfO₂, less this stack's.", "check_against_measurements": "This method missed its check: for six elements, differences between mean shifts were 0.32 V off, where 0.25 was allowed and predicting no change gives 0.44. That supports a large change's direction, and not its size. The other quantities are unchecked. No measured shift was compared for Pb. No measured shift was compared for Th.", "limits": "There is no silicon channel, gate metal or fixed charge, and the layer was put at the interface by hand. The potentials have no explicit long-range electrostatics. PET-MAD's energies favour large dipoles more than r²SCAN's do, so it probably exaggerates differences between layers. The slab's free faces can set its gap. The melt's height is fixed by an assumed volume for each oxide, which the added thickness mostly repeats.", "note": "This is one small glass. Its step scatters from glass to glass by 0.6 to 1.2 V, depending on the layer, so only the mean of many is a prediction. A state's shares are as the DFT code divides it among the atoms, and another division would give other shares.", "zero_of_the_shifts": "The blank only adds HfO₂ to HfO₂, which should shift nothing, yet its vacuum step lies 0.26 ± 0.05 V from that of the stack with no layer, for an unknown cause. So the zero of these shifts is unsure by about that much, and those from the blank were mostly more negative than the measured ones.", "threshold_shift_of_all_cells_V": {"mean": -0.705, "standard_error": 0.078, "cells": 128, "mean_from_the_stack_with_no_layer": -0.44}, "r2SCAN": {"vacuum_step_hafnia_less_silica_eV": -2.302, "slab_gap_eV": 3.16, "highest_filled_state_shares": {"O": 0.78, "Si": 0.03, "Hf": 0.0, "Pb": 0.17, "Th": 0.01}, "lowest_empty_state_shares": {"O": 0.36, "Si": 0.01, "Hf": 0.03, "Pb": 0.6, "Th": 0.01}, "threshold_shift_V": 0.84, "largest_force_left_eV_per_angstrom": 0.11, "dopants": {"Pb": {"effective_coordination_number": 3.33, "oxygen_bond_angstrom": 2.348, "share_of_its_oxygens_on_Si": 0.42, "share_of_its_oxygens_on_Hf": 0.63}, "Th": {"effective_coordination_number": 5.96, "oxygen_bond_angstrom": 2.347, "share_of_its_oxygens_on_Si": 0.5, "share_of_its_oxygens_on_Hf": 0.5}}, "Si_O_Si_bridges": 41, "oxygens_on_one_Si": 14, "O_O_bonds": 0}, "structure_from_the_learned_potentials": {"cell_angstrom": [10.5, 10.5, 30.0], "elements": "O Si O O O O O O O O O O O Si Si Si O O Si Si O O O O Si Si O Si Si O Si O Si O O O O Si O Si Si O O O Si O O O O O Si O O O O O O O Si O Si O Si O O Si Si Si Si O O O Hf O O Hf Hf O O O O O O O O O O O O Hf O O O Hf O Hf O O O O O O Hf O Hf O O Hf Hf Hf O O Hf O O O Hf Hf O O O O Hf O Hf Hf O Hf O Hf O Hf O O Hf Hf O O O Hf O O O Hf O O Pb Th O Th O O Pb Pb O Pb O Pb O O O Pb", "tags": "011001110001000011001101111100011001001110000010100101100001111000110011111211222221112122211112112122211122112122221122112121221122211222111212111111111111111111", "positions_angstrom": [[9.02, 7.674, 6.197], [8.731, 7.297, 12.149], [3.04, 7.208, 11.116], [6.569, 7.898, 8.806], [5.704, 0.952, 7.848], [9.173, 8.525, 13.083], [7.328, 6.635, 12.613], [1.91, 2.615, 12.792], [7.184, 9.766, 6.259], [5.627, 4.313, 5.631], [6.888, 3.154, 7.515], [0.541, 2.263, 14.981], [9.786, 10.264, 6.156], [10.114, 6.482, 6.535], [3.222, 9.884, 6.477], [6.782, 3.162, 5.887], [9.865, 6.098, 12.368], [1.467, 4.625, 11.13], [4.653, 4.762, 6.896], [9.652, 3.538, 6.171], [5.67, 6.148, 10.512], [0.606, 7.024, 10.426], [3.261, 10.345, 8.029], [5.83, 2.798, 9.893], [6.011, 5.891, 12.068], [1.99, 7.713, 9.942], [1.923, 9.35, 9.923], [0.194, 5.591, 11.05], [9.175, 4.836, 8.793], [6.327, 1.685, 5.396], [5.993, 0.391, 6.324], [7.231, 10.037, 10.361], [5.62, 8.914, 17.162], [0.166, 2.249, 6.03], [3.303, 5.57, 6.472], [1.283, 0.196, 13.368], [5.41, 5.811, 7.862], [2.508, 6.942, 6.889], [3.563, 1.548, 15.397], [5.399, 3.052, 11.447], [7.775, 8.774, 9.53], [2.224, 7.022, 8.481], [3.272, 8.268, 6.396], [9.987, 6.098, 8.127], [8.67, 9.215, 6.687], [1.891, 0.118, 5.855], [8.528, 7.772, 10.6], [4.352, 3.371, 7.733], [3.852, 0.962, 17.822], [10.084, 5.055, 5.724], [0.534, 0.724, 6.559], [9.724, 4.576, 10.256], [1.067, 7.062, 6.177], [2.403, 7.799, 13.594], [6.218, 4.269, 12.194], [8.748, 9.251, 8.309], [8.274, 3.358, 5.315], [9.363, 3.619, 7.754], [5.638, 2.512, 8.321], [3.871, 3.595, 11.446], [4.717, 1.166, 16.433], [4.815, 6.579, 12.925], [0.69, 1.716, 13.426], [4.597, 10.316, 5.756], [0.81, 0.624, 8.188], [6.348, 6.304, 9.062], [2.498, 3.986, 12.162], [3.208, 6.746, 12.695], [2.168, 0.381, 9.078], [7.698, 5.417, 9.057], [4.522, 7.733, 17.09], [2.642, 1.36, 10.215], [8.803, 9.872, 17.106], [9.896, 7.934, 16.911], [7.178, 9.261, 21.079], [1.989, 0.841, 24.252], [1.938, 0.003, 20.62], [5.794, 1.409, 19.635], [3.738, 7.24, 24.684], [3.738, 10.047, 24.624], [7.237, 10.049, 24.632], [7.24, 1.99, 24.683], [3.739, 4.798, 24.63], [3.718, 0.922, 20.887], [8.418, 5.386, 16.808], [7.158, 8.404, 16.964], [8.979, 4.844, 22.676], [2.167, 9.411, 18.928], [8.987, 7.566, 22.868], [8.988, 0.844, 24.254], [5.487, 10.092, 22.671], [1.935, 6.936, 18.441], [8.777, 8.71, 19.011], [3.889, 2.358, 19.384], [0.308, 8.792, 20.807], [1.989, 6.092, 24.257], [7.221, 3.804, 21.093], [9.467, 10.386, 15.327], [8.978, 10.093, 22.67], [8.415, 1.218, 19.773], [7.236, 4.8, 24.638], [5.488, 4.844, 22.675], [5.49, 0.843, 24.256], [3.023, 3.74, 18.091], [5.39, 10.177, 20.605], [3.786, 8.863, 20.923], [3.738, 1.988, 24.682], [0.239, 3.429, 23.156], [7.134, 2.374, 18.536], [0.434, 8.256, 18.696], [1.986, 4.84, 22.674], [8.7, 3.624, 18.98], [3.74, 8.678, 23.153], [1.989, 2.314, 22.865], [5.489, 7.565, 22.871], [1.986, 10.089, 22.669], [3.626, 7.935, 18.937], [8.86, 4.907, 20.503], [0.236, 10.048, 24.622], [0.239, 7.24, 24.682], [5.457, 10.213, 16.198], [10.499, 3.674, 20.889], [0.239, 8.677, 23.152], [0.129, 0.831, 20.989], [7.239, 3.434, 23.159], [9.034, 9.999, 20.581], [7.24, 7.242, 24.685], [3.739, 3.429, 23.156], [0.173, 2.769, 17.576], [5.589, 4.985, 20.532], [0.24, 1.989, 24.681], [8.987, 6.094, 24.26], [5.491, 2.316, 22.87], [9.862, 6.285, 19.228], [8.209, 6.848, 18.045], [5.49, 6.093, 24.26], [8.989, 2.317, 22.868], [0.237, 4.798, 24.627], [7.23, 6.08, 19.71], [10.253, 2.195, 19.486], [3.934, 3.71, 20.957], [1.988, 7.563, 22.867], [5.613, 3.871, 18.836], [7.238, 8.683, 23.156], [5.561, 1.654, 12.226], [9.691, 1.79, 12.83], [3.404, 0.347, 12.047], [1.677, 1.119, 16.816], [2.698, 5.238, 13.188], [0.564, 8.774, 14.443], [7.889, 1.105, 17.202], [10.382, 10.483, 18.263], [8.716, 2.075, 14.952], [2.083, 5.101, 20.074], [4.23, 6.308, 19.915], [0.065, 4.82, 16.699], [1.849, 1.719, 19.376], [4.616, 4.487, 16.796], [5.745, 2.403, 16.73], [5.389, 9.248, 18.772], [1.612, 9.563, 16.125], [7.57, 0.271, 12.324]]}, "structure_after_r2SCAN": {"cell_angstrom": [10.5, 10.5, 30.0], "elements": "O Si O O O O O O O O O O O Si Si Si O O Si Si O O O O Si Si O Si Si O Si O Si O O O O Si O Si Si O O O Si O O O O O Si O O O O O O O Si O Si O Si O O Si Si Si Si O O O Hf O O Hf Hf O O O O O O O O O O O O Hf O O O Hf O Hf O O O O O O Hf O Hf O O Hf Hf Hf O O Hf O O O Hf Hf O O O O Hf O Hf Hf O Hf O Hf O Hf O O Hf Hf O O O Hf O O O Hf O O Pb Th O Th O O Pb Pb O Pb O Pb O O O Pb", "tags": "011001110001000011001101111100011001001110000010100101100001111000110011111211222221112122211112112122211122112122221122112121221122211222111212111111111111111111", "positions_angstrom": [[9.02, 7.674, 6.197], [8.698, 7.33, 12.148], [3.009, 7.291, 11.119], [6.569, 7.898, 8.806], [5.704, 0.952, 7.848], [9.13, 8.574, 13.068], [7.306, 6.658, 12.642], [1.824, 2.734, 12.512], [7.184, 9.766, 6.259], [5.627, 4.313, 5.631], [6.888, 3.154, 7.515], [0.42, 2.566, 14.653], [9.786, 10.264, 6.156], [10.114, 6.482, 6.535], [3.222, 9.884, 6.477], [6.782, 3.162, 5.887], [9.85, 6.144, 12.323], [1.543, 4.833, 10.961], [4.653, 4.762, 6.896], [9.652, 3.538, 6.171], [5.664, 6.169, 10.515], [0.552, 7.149, 10.388], [3.261, 10.345, 8.029], [5.855, 2.821, 9.889], [5.982, 5.933, 12.076], [1.977, 7.76, 9.92], [1.916, 9.391, 9.918], [0.189, 5.695, 10.986], [9.175, 4.836, 8.793], [6.327, 1.685, 5.396], [5.993, 0.391, 6.324], [7.182, 10.072, 10.307], [5.516, 9.512, 16.845], [0.166, 2.249, 6.03], [3.303, 5.57, 6.472], [1.157, 0.371, 13.176], [5.41, 5.811, 7.862], [2.508, 6.942, 6.889], [3.436, 2.064, 15.055], [5.394, 3.11, 11.426], [7.75, 8.797, 9.515], [2.224, 7.022, 8.481], [3.272, 8.268, 6.396], [9.987, 6.098, 8.127], [8.67, 9.215, 6.687], [1.891, 0.118, 5.855], [8.477, 7.802, 10.609], [4.352, 3.371, 7.733], [3.766, 1.614, 17.49], [10.084, 5.055, 5.724], [0.534, 0.724, 6.559], [9.742, 4.611, 10.256], [1.067, 7.062, 6.177], [2.344, 7.865, 13.618], [6.207, 4.31, 12.219], [8.748, 9.251, 8.309], [8.274, 3.358, 5.315], [9.363, 3.619, 7.754], [5.638, 2.512, 8.321], [3.89, 3.706, 11.359], [4.62, 1.774, 16.088], [4.774, 6.631, 12.925], [0.578, 1.895, 13.144], [4.597, 10.316, 5.756], [0.81, 0.624, 8.188], [6.348, 6.304, 9.062], [2.495, 4.11, 12.013], [3.156, 6.832, 12.695], [2.168, 0.381, 9.078], [7.698, 5.417, 9.057], [4.414, 8.34, 16.783], [2.676, 1.394, 10.173], [8.646, 10.478, 16.789], [9.788, 8.492, 16.605], [7.08, 9.948, 20.75], [1.888, 1.553, 23.921], [1.847, 0.687, 20.296], [5.717, 2.055, 19.273], [3.637, 7.952, 24.353], [3.637, 10.759, 24.294], [7.136, 10.761, 24.301], [7.139, 2.702, 24.352], [3.638, 5.51, 24.299], [3.634, 1.598, 20.542], [8.363, 5.953, 16.502], [7.049, 8.987, 16.66], [8.878, 5.556, 22.345], [2.097, 10.097, 18.617], [8.886, 8.278, 22.538], [8.887, 1.556, 23.924], [5.386, 10.804, 22.34], [1.845, 7.6, 18.142], [8.68, 9.336, 18.684], [3.806, 3.023, 19.039], [0.219, 9.474, 20.476], [1.888, 6.804, 23.926], [7.12, 4.473, 20.773], [9.354, 10.804, 15.014], [8.876, 10.805, 22.34], [8.327, 1.859, 19.391], [7.135, 5.512, 24.307], [5.386, 5.556, 22.344], [5.389, 1.555, 23.925], [2.92, 4.416, 17.76], [5.292, 10.847, 20.267], [3.692, 9.541, 20.604], [3.637, 2.7, 24.351], [0.138, 4.141, 22.826], [7.046, 3.021, 18.161], [0.357, 8.934, 18.349], [1.885, 5.552, 22.343], [8.609, 4.271, 18.655], [3.639, 9.39, 22.823], [1.888, 3.025, 22.534], [5.388, 8.277, 22.54], [1.885, 10.801, 22.338], [3.529, 8.588, 18.63], [8.764, 5.567, 20.172], [0.135, 10.76, 24.291], [0.138, 7.952, 24.351], [5.373, 10.816, 15.884], [10.402, 4.347, 20.572], [0.138, 9.389, 22.822], [0.019, 1.499, 20.641], [7.138, 4.146, 22.828], [8.937, 10.654, 20.234], [7.139, 7.954, 24.354], [3.638, 4.141, 22.825], [0.071, 3.354, 17.218], [5.502, 5.638, 20.179], [0.139, 2.701, 24.35], [8.886, 6.806, 23.929], [5.39, 3.028, 22.54], [9.771, 6.927, 18.935], [8.151, 7.443, 17.701], [5.388, 6.805, 23.929], [8.888, 3.029, 22.537], [0.136, 5.51, 24.297], [7.126, 6.716, 19.355], [10.161, 2.868, 19.161], [3.848, 4.369, 20.622], [1.887, 8.275, 22.536], [5.517, 4.508, 18.488], [7.137, 9.394, 22.826], [5.521, 1.719, 12.222], [9.594, 1.974, 12.509], [3.392, 0.439, 12.029], [1.576, 1.613, 16.531], [2.646, 5.299, 13.124], [0.484, 9.035, 14.376], [7.806, 1.743, 16.828], [10.274, 11.075, 17.917], [8.606, 2.569, 14.535], [1.989, 5.739, 19.673], [4.121, 6.966, 19.612], [-0.019, 5.358, 16.32], [1.752, 2.378, 19.036], [4.493, 5.122, 16.394], [5.642, 3.019, 16.367], [5.291, 9.898, 18.441], [1.522, 9.992, 16.002], [7.567, 0.32, 12.244]]}, "run_times": ["melt and quench of 2 cells with the learned potential PET-MAD, 64 runs (162 atoms): 2,107 to 6,017 s each on 4 vCPUs (AMD EPYC, Intel Xeon).", "r²SCAN relaxation, 128 runs (162 atoms): 150 to 1,161 s each on 16 vCPUs (AMD EPYC, Intel Xeon).", "HSE06 single point, 4 runs (162 atoms): 513 to 1,019 s each on 16 vCPUs (AMD EPYC, Intel Xeon)."]}